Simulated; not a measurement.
{"formula": "RuAsP", "space_group": "P2/m", "property": "refractive index and optical absorption", "method": {"name": "r²SCAN by independent particles, moved to HSE06's gap, without excitons, local fields, phonons or spin–orbit coupling", "program": "dft", "known_error": "In our tests on 54 crystals with direct gaps over 1.2 eV, it missed the refractive index measured below the gap by 3% on average, while Abbe numbers were about a quarter too high, and absorption near the edge was often only half the measured."}, "notes": ["The onsets share the error of HSE06's gap. In our tests on 13 compounds of Ru, Rh or Os without moments, to which it gave under 2.3 eV, HSE06's gap was always wider than the measured one, by 0.35 eV on average.", "Coordinates of k are in the reciprocal axes of the conventional cell."], "caution": "The crystal's structure or ground state is in some doubt; see the notes after the results.", "values": {"refractive_index_at_long_wavelengths": 4.03, "electronic_permittivity": 16.3, "refractive_index_at_589_nm": 5.04, "refractive_index_at_589_nm_by_polarisation": {"along b": 4.6, "at 20° from a": 5.1, "at 18° from c": 5.44}, "birefringence_at_long_wavelengths": 0.486, "birefringence_at_589_nm": 0.837, "abbe_number": null, "onset_of_direct_absorption_at_1_per_μm_eV": 1.54, "onset_above_band_gap_eV": 0.86, "onset_of_direct_absorption_at_10_per_μm_eV": 1.99, "direct_absorption_at_589_nm_per_μm": 19, "efficiency_of_an_ideal_solar_cell_0.5_μm_thick_by_direct_absorption_percent": 9.6}, "structure": {"cell": {"a": 5.278, "b": 2.952, "c": 6.059, "beta": 91.67}, "sites": [["Ru", "1a", 0, 0, 0], ["Ru", "1h", 0.5, 0.5, 0.5], ["As", "2m", 0.1709, 0, 0.6347], ["P", "2n", 0.3358, 0.5, 0.1261]], "relaxed_in": "r²SCAN", "starting_structure": "a calculated one from the Materials Project"}, "ground_state": {"method": "r²SCAN", "program": "dft", "energy_above_hull_meV_per_atom": 40, "magnetic_order": "none"}, "notes_on_the_results": {"notes": ["Every transition is moved up by 0.57 eV, which makes the least direct gap 1.51 eV, as in HSE06. The band gap in HSE06 is 0.68 eV, and without phonons nothing is absorbed between the two.", "The transition across r²SCAN's least direct gap, at a point near k = (0.03, 0.24, −0.26), is weak: its Kane energy 2|p|²/m is 0.25 eV, as a mean over polarisations. The first transition at that point whose mean Kane energy is 1 eV or more lies 1.80 eV higher.", "Some polarisation reaches 1 per μm at 1.51 eV, and at 1.84 eV all of them do, a spread of 0.32 eV. The first polarisation lies perpendicular to the ab plane and the last along b, 90° apart.", "Up to 9 eV, the mean ε₂, smoothed by 0.1 eV, has a peak of 29 at 4.6 eV.", "Light of 589 nm lies above the direct gap, so the index there is the real part of a complex one, which we haven't tested and which can change fast with the wavelength. The mean index doesn't rise from 656 nm to 486, where it is 4.89 and 4.51, so it has no Abbe number.", "Sunlight (AM1.5G) offers 61.1 mA/cm² above the band gap of 0.68 eV, of which a film 500 nm thick on a mirror, with no reflection at its front, absorbs 27.2 by direct transitions. With only the radiative loss of a perfect absorber with that gap, a film's efficiency would be 9.6%. With so indirect a gap a real film also absorbs with a phonon's help, as silicon does, and could be far more efficient.", "The remaining notes are on the crystal's structure and ground state.", "Another structure of this formula, one from OQMD in space group Pmn2_1, lies 34 meV per atom below the crystal.", "In r²SCAN, a gap as narrow as this crystal's is often half the real one, or less."]}, "run_times": {"this_property": ["HSE06 single point with band energies (6 atoms, 180 k-points, bands at 8 k-points): 12 s on 16 vCPUs (AMD EPYC).", "r²SCAN single point with independent-particle optics (6 atoms, 336 k-points, 168-point k-mesh for the optics, 67 bands, k·p interpolation between the k-points): 34 s on 4 vCPUs (AMD EPYC).", "r²SCAN single point with independent-particle optics (6 atoms, 336 k-points, 1 k-point for the optics, 19 empty bands): 15 s on 4 vCPUs (AMD EPYC).", "Together these used 6.5 vCPU-minutes."]}}